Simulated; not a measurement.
{"formula": "RuGa2", "space_group": "Fddd", "property": "relaxed structure and ground state", "method": {"name": "vdW-DF-cx", "program": "VASP 6.6.1", "in_general": "The crystal is relaxed with density functional theory in VASP, a plane-wave PAW code, using vdW-DF-cx, a nonlocal van der Waals functional, with spin. DFT starts from a learned potential's guess (PET-MAD or PET-OMat) where that lies near the starting structure, and from the starting structure too where the guess goes far. A few collinear magnetic orders are tried wherever a moment survives, and the relaxation keeps the starting symmetry unless such an order lowers it. All this is at 0 K, for perfectly ordered crystals, without zero-point energy, spin–orbit coupling or a Hubbard U. VASP gives the energies, forces and stresses, and our own optimiser moves the atoms and the cell, with the stress corrected for the finite cutoff."}, "structure": {"origin_choice": 2, "cell": {"a": 4.73, "b": 8.169, "c": 8.691}, "sites": [["Ru", "8a", 0.125, 0.125, 0.125], ["Ga", "16f", 0.125, 0.4556, 0.125]], "relaxed_in": "vdW-DF-cx", "starting_structure": "a calculated one from the Materials Project", "before_relaxation": {"space_group": "Fddd", "origin_choice": 2, "cell": {"a": 4.727, "b": 8.189, "c": 8.69}, "sites": [["Ru", "8a", 0.125, 0.125, 0.125], ["Ga", "16f", 0.125, 0.4559, 0.125]]}}, "values": {"volume_Å3_per_atom": 13.99, "density_g_per_cm3": 9.51, "formation_energy_eV_per_atom": -0.409, "band_gap_eV": 0.13, "least_direct_gap_eV": 0.89, "magnetic_order": "none"}, "notes_on_the_results": {"notes": ["Relaxed RuGa₂: space group Fddd, 6 atoms in the primitive cell, 13.99 Å³ per atom, 9.51 g/cm³", "Neighbours: Ru has 10 Ga (4 at 2.56, 2 at 2.70 and 4 at 2.74 Å) and 4 Ru at 3.21 Å. Ga has 5 Ru (2 at 2.56, 1 at 2.70 and 2 at 2.74 Å) and 5 Ga (2 at 2.58, 2 at 2.71 and 1 at 2.77 Å).", "Formation energy: −0.409 eV per atom, from hcp Ru (space group P6_3/mmc) and α-Ga (space group Cmce).", "Magnetism: no moments survive from a start with parallel spins.", "Band gap (vdW-DF-cx): 0.13 eV, indirect, from Γ to a point near k = (0.67, 0, 0). The least direct gap is 0.89 eV, at a point near k = (0, 0, 0.55). Here k is in the reciprocal axes of the conventional cell."]}, "run_times": {"this_calculation": ["VASP, vdW-DF-cx single point, 3 runs (6 atoms): from 38 s (63 k-points, spin-polarised, light settings) to 46 s (256 k-points) on 16 vCPUs, summing to 2.1 min.", "The learned potential PET-OMat, finite-difference Hessian to precondition DFT's relaxation (6 atoms): 10 s on 4 vCPUs (AMD EPYC).", "VASP, vdW-DF-cx relaxation (6 atoms, 5×5×5 k-mesh, 3 steps): 87 s on 16 vCPUs (AMD EPYC).", "VASP, vdW-DF-cx single point with band energies (6 atoms, 240 k-points, bands at 293 k-points): 4.2 min on 16 vCPUs (AMD EPYC).", "Together these used 2.1 vCPU-hours."]}}